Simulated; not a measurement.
{"material": "amorphous SiO₂/largely crystalline HfO₂ with an oxide layer of 75% Ta and 25% Lu", "family": "dipole layers between amorphous silica and largely crystalline hafnia", "design": {"dopant": "Lu", "codopant": "Ta", "share": 75}, "added_cations_1e14_per_cm2": {"Lu": 1.81, "Ta": 5.44}, "method": "Learned potentials made this structure. NEP89 quenched the two films, and PET-MAD relaxed them, and then, with every mass set to 25 u, melted the middle of the stack at 5000 K, held it at 3200 K for 4.5 ps, cooled it to 1400 K in 9 ps and then to 100 K, and relaxed it. r²SCAN at 500 eV (PAW, Γ point, dipole correction) then relaxed it for up to 12 steps, towards 0.12 eV/Å. Atoms tagged 0 stayed where the potentials put them, and those tagged 2 moved as one body. The undoped stacks' and crystalline oxides' values were calculated beforehand in the DFT code, with the same PAW files. A threshold shift is the vacuum step of a blank, which is the same stack with a layer of HfO₂, less this stack's.", "check_against_measurements": "This method missed its check: for six elements, differences between mean shifts were 0.32 V off, where 0.25 was allowed and predicting no change gives 0.44. That supports a large change's direction, and not its size. The other quantities are unchecked. No measured shift was compared for Lu.", "limits": "There is no silicon channel, gate metal or fixed charge, and the layer was put at the interface by hand. The potentials have no explicit long-range electrostatics. PET-MAD's energies favour large dipoles more than r²SCAN's do, so it probably exaggerates differences between layers. The slab's free faces can set its gap. The melt's height is fixed by an assumed volume for each oxide, which the added thickness mostly repeats.", "note": "This is one small glass. Its step scatters from glass to glass by 0.6 to 1.2 V, depending on the layer, so only the mean of many is a prediction. A state's shares are as the DFT code divides it among the atoms, and another division would give other shares.", "zero_of_the_shifts": "The blank only adds HfO₂ to HfO₂, which should shift nothing, yet its vacuum step lies 0.26 ± 0.05 V from that of the stack with no layer, for an unknown cause. So the zero of these shifts is unsure by about that much, and those from the blank were mostly more negative than the measured ones.", "threshold_shift_of_all_cells_V": {"mean": 0.035, "standard_error": 0.078, "cells": 127, "mean_from_the_stack_with_no_layer": 0.296}, "r2SCAN": {"vacuum_step_hafnia_less_silica_eV": -1.667, "slab_gap_eV": 4.412, "highest_filled_state_shares": {"O": 0.94, "Si": 0.01, "Hf": 0.03, "Ta": 0.01, "Lu": 0.02}, "lowest_empty_state_shares": {"O": 0.35, "Si": 0.01, "Hf": 0.07, "Ta": 0.57, "Lu": 0.01}, "threshold_shift_V": 0.097, "largest_force_left_eV_per_angstrom": 0.082, "dopants": {"Lu": {"effective_coordination_number": 5.74, "oxygen_bond_angstrom": 2.221, "share_of_its_oxygens_on_Si": 0.42, "share_of_its_oxygens_on_Hf": 0.5}, "Ta": {"effective_coordination_number": 4.68, "oxygen_bond_angstrom": 1.918, "share_of_its_oxygens_on_Si": 0.25, "share_of_its_oxygens_on_Hf": 0.46}}, "Si_O_Si_bridges": 43, "oxygens_on_one_Si": 11, "O_O_bonds": 0}, "structure_from_the_learned_potentials": {"cell_angstrom": [10.5, 10.5, 29.0], "elements": "O Si Si O O Si Si O O Si O O O O O O Si Si O O O O O Si O O O O O Si O O Si Si Si O O O O O Si O Si O O Si O Si O O O O O O Si Si Si O Si O Si O O O O O Si Si Si O O O O O O O Hf O O Hf Hf O Hf O Hf O O Hf O O O Hf O O Hf O Hf O O Hf O O O O Hf O O O Hf Hf O O O Hf O Hf O Hf O O O Hf O Hf O Hf O O O Hf O O Hf O O Hf O Hf O O O Hf O O Ta O O O O Ta O Ta O O O O O O Ta O O O O Lu Ta O O Lu Ta O", "tags": "01110110100100100000110011110000010110001101001101000110001101001101100012212112121121211212222111121122221221122221211121122112121112212211212211111111111111111111111111", "positions_angstrom": [[3.617, 1.126, 7.136], [9.962, 1.465, 11.589], [5.227, 1.245, 13.531], [5.842, 8.522, 14.407], [2.63, 7.328, 5.309], [7.087, 5.674, 11.372], [1.83, 0.817, 10.378], [6.095, 4.151, 5.546], [6.012, 6.577, 10.564], [1.507, 3.139, 5.932], [9.418, 0.23, 5.763], [1.852, 8.026, 9.814], [2.141, 4.634, 5.693], [0.182, 6.115, 5.755], [6.018, 2.914, 9.922], [10.441, 2.784, 5.6], [6.279, 2.517, 5.736], [1.749, 6.162, 6.085], [7.219, 9.412, 6.615], [8.988, 1.961, 7.686], [2.474, 10.169, 11.307], [9.083, 1.467, 10.226], [2.459, 2.173, 5.035], [8.832, 9.543, 6.716], [1.042, 1.975, 11.29], [4.479, 8.628, 10.829], [10.002, 7.078, 10.64], [7.688, 6.392, 12.703], [9.32, 8.074, 6.319], [2.61, 7.685, 8.405], [4.846, 8.746, 6.076], [6.202, 2.205, 7.335], [6.778, 5.261, 6.537], [0.987, 7.452, 11.076], [9.443, 6.507, 6.691], [0.746, 0.583, 9.183], [3.832, 3.631, 11.438], [1.699, 2.822, 7.527], [9.465, 6.393, 8.322], [7.808, 2.2, 5.285], [0.072, 9.592, 13.413], [6.267, 4.453, 12.002], [3.26, 8.761, 5.852], [0.335, 4.635, 9.993], [5.09, 1.649, 5.02], [9.194, 1.832, 6.061], [3.011, 1.627, 9.638], [3.684, 9.336, 12.084], [9.324, 9.931, 8.214], [8.256, 5.198, 10.381], [3.969, 6.852, 8.718], [2.619, 8.9, 7.33], [6.53, 4.688, 8.036], [1.704, 6.196, 11.863], [5.386, 3.242, 11.386], [3.077, 2.262, 8.163], [6.088, 8.315, 6.982], [6.265, 6.781, 6.492], [9.679, 5.718, 9.786], [9.438, 2.542, 12.669], [3.602, 1.123, 5.505], [3.378, 8.154, 13.221], [8.343, 5.433, 6.192], [1.749, 6.509, 7.693], [8.994, 9.911, 13.907], [6.439, 0.669, 14.441], [5.746, 3.326, 8.413], [9.657, 0.905, 8.806], [5.1, 7.588, 9.731], [5.972, 8.356, 8.615], [3.092, 10.142, 5.002], [4.138, 3.494, 8.263], [9.554, 2.684, 19.462], [0.13, 8.044, 21.974], [0.178, 9.795, 23.929], [8.821, 5.499, 19.568], [1.544, 9.793, 22.454], [10.43, 10.09, 16.848], [10.24, 10.456, 11.986], [6.793, 2.786, 22.473], [2.573, 6.227, 17.665], [5.382, 1.041, 21.984], [5.285, 4.411, 19.788], [6.486, 2.854, 20.424], [9.385, 4.538, 23.565], [1.208, 7.968, 18.145], [8.237, 9.791, 23.994], [2.554, 3.144, 18.234], [8.171, 4.029, 14.717], [7.904, 4.536, 22.186], [2.673, 10.108, 16.541], [6.793, 6.288, 22.472], [2.98, 9.791, 23.989], [8.239, 6.291, 23.994], [1.544, 2.792, 22.452], [1.423, 9.667, 20.247], [2.581, 9.578, 18.456], [6.204, 6.303, 20.302], [1.11, 4.633, 18.187], [6.796, 9.788, 22.468], [3.227, 5.695, 14.159], [9.062, 7.861, 18.522], [5.423, 2.787, 23.945], [5.377, 4.536, 21.986], [1.543, 6.293, 22.454], [2.659, 8.044, 22.17], [1.615, 1.125, 18.383], [7.907, 8.039, 22.181], [9.383, 8.04, 23.564], [5.23, 8.132, 19.865], [4.247, 10.062, 19.444], [5.379, 8.032, 21.986], [8.238, 2.786, 23.998], [9.385, 1.04, 23.563], [5.424, 6.285, 23.945], [3.064, 3.71, 14.922], [0.127, 4.542, 21.973], [5.578, 1.142, 19.784], [7.79, 9.715, 16.584], [9.433, 10.054, 19.754], [0.18, 2.793, 23.93], [0.176, 1.177, 19.84], [3.477, 4.975, 19.178], [4.126, 4.541, 23.566], [5.422, 9.789, 23.935], [1.261, 6.674, 13.957], [8.308, 7.72, 14.997], [2.661, 1.041, 22.168], [5.982, 5.913, 14.849], [4.126, 8.04, 23.566], [6.335, 4.871, 18.157], [6.609, 9.689, 20.348], [7.826, 9.692, 18.598], [2.657, 4.545, 22.17], [0.179, 6.291, 23.931], [0.082, 8.094, 19.861], [0.132, 1.046, 21.972], [4.127, 1.04, 23.565], [1.282, 6.415, 16.001], [1.495, 2.882, 20.302], [7.91, 1.039, 22.178], [0.001, 4.435, 19.845], [2.98, 2.792, 23.981], [2.98, 6.294, 23.986], [4.516, 7.157, 14.623], [4.308, 2.33, 14.315], [10.014, 5.578, 14.071], [3.854, 7.32, 16.289], [5.843, 1.954, 12.235], [7.619, 6.21, 18.34], [1.376, 3.788, 13.684], [1.17, 0.663, 16.02], [2.219, 2.392, 16.266], [6.879, 0.894, 18.403], [3.568, 7.695, 18.873], [0.792, 8.352, 12.425], [1.075, 0.204, 14.183], [10.281, 2.259, 15.516], [9.923, 3.487, 14.233], [6.551, 7.952, 18.341], [8.453, 5.982, 16.685], [0.971, 6.335, 20.346], [4.42, 10.471, 12.938], [10.105, 7.835, 16.513], [7.867, 5.942, 14.556], [4.31, 2.534, 19.042], [0.388, 8.384, 14.626], [1.82, 4.1, 11.425], [7.41, 9.562, 14.824], [3.366, 4.525, 16.723]]}, "structure_after_r2SCAN": {"cell_angstrom": [10.5, 10.5, 29.0], "elements": "O Si Si O O Si Si O O Si O O O O O O Si Si O O O O O Si O O O O O Si O O Si Si Si O O O O O Si O Si O O Si O Si O O O O O O Si Si Si O Si O Si O O O O O Si Si Si O O O O O O O Hf O O Hf Hf O Hf O Hf O O Hf O O O Hf O O Hf O Hf O O Hf O O O O Hf O O O Hf Hf O O O Hf O Hf O Hf O O O Hf O Hf O Hf O O O Hf O O Hf O O Hf O Hf O O O Hf O O Ta O O O O Ta O Ta O O O O O O Ta O O O O Lu Ta O O Lu Ta O", "tags": "01110110100100100000110011110000010110001101001101000110001101001101100012212112121121211212222111121122221221122221211121122112121112212211212211111111111111111111111111", "positions_angstrom": [[3.617, 1.126, 7.136], [9.944, 1.563, 11.54], [5.167, 1.319, 13.514], [5.806, 8.607, 14.315], [2.63, 7.328, 5.309], [7.066, 5.692, 11.34], [1.803, 0.86, 10.358], [6.095, 4.151, 5.546], [5.97, 6.58, 10.553], [1.507, 3.139, 5.932], [9.418, 0.23, 5.763], [1.831, 8.039, 9.797], [2.141, 4.634, 5.693], [0.182, 6.115, 5.755], [6.023, 2.924, 9.92], [10.441, 2.784, 5.6], [6.279, 2.517, 5.736], [1.749, 6.162, 6.085], [7.219, 9.412, 6.615], [8.988, 1.961, 7.686], [2.431, 10.2, 11.276], [9.059, 1.535, 10.186], [2.459, 2.173, 5.035], [8.832, 9.543, 6.716], [1.032, 2.045, 11.247], [4.473, 8.677, 10.815], [9.96, 7.094, 10.629], [7.667, 6.456, 12.636], [9.32, 8.074, 6.319], [2.61, 7.685, 8.405], [4.846, 8.746, 6.076], [6.202, 2.205, 7.335], [6.778, 5.261, 6.537], [0.938, 7.497, 11.049], [9.443, 6.507, 6.691], [0.731, 0.614, 9.162], [3.836, 3.679, 11.426], [1.699, 2.822, 7.527], [9.465, 6.393, 8.322], [7.808, 2.2, 5.285], [0.034, 9.711, 13.337], [6.267, 4.474, 12.0], [3.26, 8.761, 5.852], [0.315, 4.651, 9.997], [5.09, 1.649, 5.02], [9.194, 1.832, 6.061], [3.013, 1.63, 9.635], [3.654, 9.406, 12.047], [9.324, 9.931, 8.214], [8.23, 5.2, 10.354], [3.969, 6.852, 8.718], [2.619, 8.9, 7.33], [6.53, 4.688, 8.036], [1.657, 6.263, 11.861], [5.386, 3.272, 11.372], [3.077, 2.262, 8.163], [6.088, 8.315, 6.982], [6.265, 6.781, 6.492], [9.656, 5.726, 9.782], [9.43, 2.64, 12.623], [3.602, 1.123, 5.505], [3.316, 8.235, 13.175], [8.343, 5.433, 6.192], [1.749, 6.509, 7.693], [8.951, 10.038, 13.815], [6.371, 0.749, 14.431], [5.746, 3.326, 8.413], [9.642, 0.913, 8.798], [5.085, 7.61, 9.728], [5.972, 8.356, 8.615], [3.092, 10.142, 5.002], [4.138, 3.494, 8.263], [9.388, 2.929, 19.349], [-0.082, 8.304, 21.876], [-0.034, 10.056, 23.831], [8.63, 5.705, 19.484], [1.332, 10.054, 22.356], [10.365, 10.282, 16.766], [10.215, 10.543, 11.904], [6.581, 3.047, 22.375], [2.458, 6.449, 17.601], [5.17, 1.302, 21.886], [5.121, 4.65, 19.69], [6.322, 3.094, 20.319], [9.173, 4.798, 23.467], [1.069, 8.199, 18.074], [8.025, 10.051, 23.896], [2.402, 3.367, 18.144], [8.137, 4.139, 14.676], [7.692, 4.797, 22.088], [2.596, 10.312, 16.478], [6.581, 6.548, 22.374], [2.768, 10.052, 23.891], [8.027, 6.551, 23.896], [1.332, 3.053, 22.354], [1.244, 9.926, 20.167], [2.424, 9.823, 18.389], [6.046, 6.556, 20.211], [0.958, 4.861, 18.098], [6.584, 10.049, 22.37], [3.164, 5.814, 14.127], [8.9, 8.074, 18.464], [5.211, 3.047, 23.847], [5.166, 4.797, 21.888], [1.331, 6.554, 22.356], [2.447, 8.304, 22.072], [1.467, 1.355, 18.302], [7.696, 8.299, 22.083], [9.171, 8.3, 23.466], [5.073, 8.392, 19.771], [4.081, 10.308, 19.384], [5.167, 8.293, 21.888], [8.026, 3.047, 23.9], [9.173, 1.301, 23.465], [5.212, 6.546, 23.847], [3.038, 3.833, 14.877], [-0.084, 4.802, 21.875], [5.427, 1.388, 19.658], [7.783, 9.784, 16.485], [9.269, 10.313, 19.622], [-0.032, 3.053, 23.832], [0.006, 1.43, 19.734], [3.308, 5.208, 19.12], [3.914, 4.801, 23.469], [5.211, 10.05, 23.838], [1.211, 6.816, 13.928], [8.293, 7.826, 14.845], [2.45, 1.302, 22.07], [5.92, 6.006, 14.775], [3.914, 8.3, 23.469], [6.131, 5.134, 18.048], [6.456, 9.947, 20.25], [7.665, 9.92, 18.49], [2.446, 4.806, 22.072], [-0.033, 6.551, 23.833], [-0.073, 8.343, 19.764], [-0.08, 1.307, 21.874], [3.916, 1.3, 23.467], [1.168, 6.614, 15.964], [1.31, 3.128, 20.216], [7.698, 1.3, 22.08], [-0.168, 4.673, 19.738], [2.769, 3.052, 23.883], [2.769, 6.554, 23.888], [4.462, 7.262, 14.568], [4.27, 2.43, 14.279], [9.986, 5.674, 14.033], [3.793, 7.463, 16.226], [5.822, 1.975, 12.213], [7.444, 6.444, 18.263], [1.359, 3.868, 13.654], [1.088, 0.846, 15.917], [2.178, 2.547, 16.2], [6.67, 1.081, 18.229], [3.426, 7.944, 18.787], [0.728, 8.436, 12.366], [1.014, 0.368, 14.088], [10.24, 2.441, 15.517], [9.888, 3.616, 14.181], [6.384, 8.196, 18.247], [8.291, 6.18, 16.624], [0.791, 6.582, 20.256], [4.343, 10.555, 12.921], [9.976, 8.048, 16.434], [7.805, 6.036, 14.491], [4.157, 2.781, 18.947], [0.362, 8.551, 14.57], [1.823, 4.164, 11.421], [7.372, 9.653, 14.724], [3.232, 4.71, 16.672]]}, "run_times": ["melt and quench of 2 cells with the learned potential PET-MAD, 64 runs (170 atoms): 3,289 to 6,056 s each on 4 vCPUs (AMD EPYC, Intel Xeon).", "r²SCAN relaxation, 127 runs (170 atoms): 133 to 1,243 s each on 16 vCPUs (AMD EPYC, Intel Xeon).", "HSE06 single point, 4 runs (170 atoms): 658 to 1,104 s each on 16 vCPUs (AMD EPYC, Intel Xeon)."]}